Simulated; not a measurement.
{"formula": "CaWO4", "space_group": "I4_1/a", "property": "sound speeds, the Debye temperature, and rough estimates of the thermal conductivity", "method": {"name": "Christoffel's equation for sound, starting from the crystal as relaxed in SCAN", "program": "VASP 6.6.1", "run_in": "SCAN", "by_quantity": ["Debye temperature, longitudinal speed of sound, transverse speed of sound: SCAN, from the elastic constants"], "in_general": "The elastic constants, from strained cells in the ground state's own method, give the speeds and the Debye temperature. Cahill's model gives the conductivity of a glass, and Slack's formula a rough one for the crystal, with no scattering calculated and the anharmonicity guessed from Poisson's ratio. In our test on 51 measured crystals, with r²SCAN's elastic constants, Slack's was typically off by a factor of 2.6, either way. The ground state's own program gives the stresses. Our own scripts fit the elastic constants to them, and apply the published formulas."}, "structure": {"origin_choice": 2, "cell": {"a": 5.229, "c": 11.301}, "sites": [["Ca", "4a", 0, 0.25, 0.125], ["W", "4b", 0, 0.25, 0.625], ["O", "16f", 0.1528, 0.009, 0.7115]], "relaxed_in": "SCAN", "starting_structure": "a measured one from the Crystallography Open Database"}, "values": {"longitudinal_sound_speed_of_a_polycrystal_in_km/s": 4.83, "shear_sound_speed_of_a_polycrystal_in_km/s": 2.5, "Debye_mean_of_the_sound_speeds_in_km/s": 2.78, "highest_sound_speed_in_any_direction_in_km/s": 5.31, "lowest_sound_speed_in_any_direction_in_km/s": 2.05, "acoustic_impedance_of_a_polycrystal_in_MRayl": 29.9, "Debye_temperature_from_the_elastic_constants_in_K": 353, "least_lattice_thermal_conductivity_at_300_K_by_Cahill's_model_in_W/(m_K)": 0.9, "lattice_thermal_conductivity_at_300_K_by_Slack's_formula_in_W/(m_K)": 2.8}, "notes_on_the_results": {"notes": ["Sound, from the elastic constants by VASP's SCAN: in a polycrystal 4.83 km/s lengthwise and 2.50 in shear, from a bulk modulus of 92.7 GPa, a shear modulus of 38.8 GPa and a density of 6.19 g/cm³. Its acoustic impedance is 29.9 MRayl.", "The three waves' speeds in km/s are 5.11, 2.50 and 2.35 along a; 4.87, 2.35 and 2.35 along c. Over all directions they range from 2.05 to 5.31.", "Debye temperature: 353 K, from a mean speed of 2.78 km/s, which is over the single crystal's directions and weights the slowest waves most.", "Cahill's model gives 0.90 W/(m K) at 300 K for the conductivity that its lattice would have as a glass, which is roughly the least that it could have.", "Slack's formula gives 2.8 W/(m K) at 300 K, for 12 atoms in the primitive cell and a Grüneisen parameter of 1.88, which is only guessed from Poisson's ratio, 0.32. No scattering of phonons was calculated."]}, "run_times": {"this_calculation": ["The learned potential PET-OMat, finite-difference Hessian to precondition DFT's relaxation, 5 runs (12 atoms): 9 to 10 s each on 4 vCPUs (Intel Xeon), summing to 46 s.", "VASP, SCAN relaxation in a fixed cell for the elastic constants, 5 runs (12 atoms, 128 k-points): from 2.0 min (2 steps) to 13 min (7 steps) on 16 vCPUs, summing to 41 min.", "Together these used 11 vCPU-hours."]}}